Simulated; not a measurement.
{"formula": "RaVSi2O7", "space_group": "I4/mmm", "property": "Bader charges", "method": {"name": "r²SCAN+U (U = 1 eV on V), with Bader's analysis of the density", "program": "our DFT code", "known_error": "In our tests on over 100 crystals, our DFT code's and VASP's mean charges of an element differed by 0.01 e in the median, and by about 0.3 e at most, in perchlorates, where our DFT code's match a calculation with all the electrons."}, "notes": ["Sites are numbered by element in the order of the structure's list, and are given only where an element's atoms differ by 0.05 e or more.", "A Bader charge is not an oxidation state: in a salt it's usually smaller, and in an alloy it also counts how the atoms share the space.", "Our own script averages the atoms' charges, and gives any maximum of the density on a bond between two like atoms of a non-metal or metalloid to those atoms.", "The values leave out spin–orbit coupling.", "The remaining notes are on the crystal's structure and ground state.", "Nearly all the compounds of Ra from which the hull is built are copies of like elements' compounds, so a missing competing phase is likelier than usual.", "r²SCAN+U can choose the wrong magnetic order, or give one to a crystal that really has none.", "A U can give moments to a compound with one d electron that really has none, as it does the metal SrVO₃, and VO₂, whose ions really pair."], "values": {"mean_charges_e": {"Ra": 1.73, "V": 2.12, "Si": 3.34, "O": -1.51}, "charges_of_unlike_sites_e": {"O1": -0.92, "O2": -1.7, "O3": -1.55}, "mean_basin_volumes_Å3": {"Ra": 27.6, "V": 7.7, "Si": 2.7, "O": 15.1}}, "structure": {"cell": {"a": 7.107, "c": 11.582}, "sites": [["Ra", "4d", 0, 0.5, 0.25], ["V", "4e", 0, 0, 0.3421], ["Si", "8h", 0.2245, 0.2245, 0], ["O", "4e", 0, 0, 0.2034], ["O", "8i", 0.2694, 0, 0], ["O", "16m", 0.1889, 0.1889, 0.3829]], "relaxed_in": "r²SCAN+U (U = 1 eV on V)", "starting_structure": "a guess, made by putting other elements into another crystal's structure, with its cell estimated from like compounds, by learned potentials and a fit to DFT's volumes"}, "ground_state": {"method": "r²SCAN+U", "program": "our DFT code", "energy_above_hull_meV_per_atom": 0, "magnetic_order": "antiferromagnetic"}, "notes_on_the_results": {"notes": ["The remaining notes are on the crystal's structure and ground state.", "The crystal's relaxation began in space group I4/m with 22 atoms in the primitive cell, and ended within 0.03 Å of the higher symmetry of space group I4/mmm."]}, "run_times": {"this_property": ["Our DFT code, r²SCAN+U single point with Bader charges (22 atoms, 128 k-points, spin-polarised): 43 s on 16 vCPUs (Intel Xeon)."]}}